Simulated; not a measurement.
{"material": "Pt₂Ge on GaN(0001)", "family": "contacts to nitride semiconductors", "design": {"semiconductor": "GaN", "face": "(0001)", "contact": "Pt2Ge"}, "name": "Pt₂Ge on GaN(0001)", "semiconductor": "GaN", "semiconductor_face": "(0001)", "contact": "Pt2Ge", "contact_structure": "Fe₂P type", "contact_space_group": "P-62m", "spin": "none, so any magnetic order is left out", "terminating_element": null, "segregated_element": null, "method": "Periodic cells of alternating semiconductor and contact, each with two interfaces and its own orientation of the contact, which takes the strain. The learned potential PET-MAD chose each cell's endings and arrangement. Our DFT code then relaxed all but the semiconductor's middle in r²SCAN (PAW, 480 eV). A barrier joins r²SCAN's Fermi level to the bulk's HSE06 band edges through the electrostatic potential in that middle, with spin–orbit coupling in the valence edge. It is the named face's, and the interface energy is the mean of that face's and the opposite one's. The interface energy is against the bulk semiconductor and the strained contact, whose strain energy is the learned potential's, at the chemical potentials given, and against the pure element for any added atoms. A relaxation has settled once its forces are under 0.12 eV/Å and the next step promises under 0.03 eV, or once they are under 0.35 eV/Å and two steps have gained under 0.03 eV.", "check_against_measurements": {"summary": "This method failed its comparison with measurements on such contacts. Against published electron barriers of 13 contacts on GaN and AlN, it was 1.16 eV off (root mean square), though studies of n-type and p-type layers differ by more than that among themselves. Within one study, the difference between two contacts was 1.00 eV off, which is worse than the 0.42 eV of predicting none. AlGaN₂, BN, most compounds and interface energies are unchecked. That comparison came before the search was made to favour stoichiometric faces, and a rerun of most of its cases was still worse than predicting none. The calculated gaps of GaN and AlN are 3.15 and 5.61 eV, against a measured 3.43 (Liu et al., MRS Proceedings) and 6.02 (Physical Review B 82, 075208, 2010). So these values are this method's, and aren't known to be a real contact's.", "properties": {}}, "notes": ["on this polar face the barrier is rough, as the potential's slope in the semiconductor's middle is followed in a straight line to the face", "every interface is clean and at 0 K; the search lets the outer 3 to 4 Å of each crystal mix, which for a reactive metal can take up most or all of the contact, as that may be only 11 Å thick", "the search is short and can miss the lowest arrangement, and the barriers have no image lowering or band bending", "the k-mesh is shifted to leave out the zone's centre, so states at a band's very edge aren't sampled; a negative barrier means that the Fermi level lies in the band, and its size is rough", "VASP supplied the band edges' small steps from the k-mesh to the true extrema, and the spin–orbit shift", "the search could add or remove outer atoms, so the element that meets the contact needn't be the one that usually ends this face"], "electron_barrier_eV": 0.88, "hole_barrier_eV": 2.27, "hse06_band_gap_eV": 3.15, "interface_energy_J_per_m2": 0.78, "values_are": "means over the cells", "cells_without_a_result": 0, "barrier_standard_error_eV": 0.51, "barrier_standard_error_is": "from these cells' scatter", "chemical_potentials_against_the_elements_eV": {"Ga": -0.65, "N": -0.65, "Pt": -0.27, "Ge": -0.54}, "cells": [{"contact_face": "(0001)", "contact_strains_percent": [-5.0, -5.0], "area_angstrom2": 35.2, "formula": "Ga39Ge11N36Pt22", "electron_barrier_eV": 1.4, "hole_barrier_eV": 1.76, "interface_energy_J_per_m2": 0.58, "rough_electron_barrier_at_the_opposite_face_eV": 1.27, "k_mesh": [6, 6, 1], "largest_force_eV_per_angstrom": 0.074, "relaxation_settled": true, "thickest_mixed_layer_angstrom": 0.0, "contact_atoms": 33, "contact_atoms_over_3.6_angstrom_from_the_semiconductors": 23, "structure_from_the_learned_potential": {"lattice_angstrom": [[6.377, 0.0, 0.0], [-3.188, 5.523, 0.0], [2.865, -1.275, 40.088]], "species": ["Pt", "Pt", "Pt", "Ge", "Ge", "Ge", "Pt", "Pt", "Pt", "Pt", "Ga", "Ga", "Ga", "N", "N", "N", "N", "Ga", "Ga", "Ga", "Ga", "N", "N", "N", "N", "Ga", "Ga", "Ga", "Ga", "N", "N", "N", "N", "Ga", "Ga", "Ga", "Ga", "N", "N", "N", "N", "Ga", "Ga", "Ga", "Ga", "N", "N", "N", "N", "Ga", "Ga", "Ga", "Ga", "N", "N", "N", "N", "Ga", "Ga", "Ga", "Ga", "N", "N", "N", "N", "Ga", "Ga", "Ga", "Ga", "N", "N", "N", "N", "Ga", "Ga", "Ga", "Ga", "N", "N", "N", "N", "Ga", "Ga", "Ga", "Ga", "Pt", "Pt", "Pt", "Ge", "Ge", "Ge", "Pt", "Pt", "Pt", "Pt", "Pt", "Ge", "Pt", "Ge", "Pt", "Pt", "Pt", "Ge", "Pt", "Pt", "Ge", "Pt", "Ge"], "cartesian_positions_angstrom": [[3.561, 2.091, -17.105], [1.053, 3.818, -17.026], [0.933, 0.685, -17.016], [-1.346, 3.973, -16.599], [5.084, 0.426, -16.169], [1.718, 2.206, -15.24], [4.09, 1.902, -14.356], [-1.644, 4.68, -14.187], [1.435, 4.647, -14.151], [1.382, 2.216, -12.867], [6.298, 0.125, -12.622], [3.108, 0.328, -12.604], [-1.037, 2.919, -12.548], [1.584, 2.702, -10.703], [3.15, 5.506, -10.677], [-1.535, 2.8, -10.669], [3.198, 0.032, -10.688], [1.572, 4.546, -10.098], [3.213, 1.885, -10.064], [-1.595, 4.637, -10.047], [0.019, 1.82, -9.999], [1.588, 4.589, -8.125], [3.204, 1.853, -8.108], [-1.594, 4.614, -8.104], [0.0, 1.832, -8.067], [3.198, 0.008, -7.47], [1.602, 2.76, -7.455], [3.177, 5.51, -7.455], [-1.589, 2.771, -7.452], [-0.002, -0.005, -5.508], [4.784, 2.765, -5.506], [0.003, 5.524, -5.517], [1.598, 2.761, -5.507], [1.593, 4.601, -4.866], [3.192, 1.841, -4.867], [-1.591, 4.606, -4.868], [0.002, 1.84, -4.869], [1.594, 4.602, -2.917], [3.188, 1.841, -2.917], [-1.594, 4.602, -2.917], [0.0, 1.841, -2.917], [0.0, 0.0, -2.277], [4.783, 2.761, -2.277], [0.0, 5.522, -2.277], [1.594, 2.761, -2.277], [0.0, 0.0, -0.32], [4.783, 2.761, -0.32], [0.0, 5.522, -0.32], [1.594, 2.761, -0.32], [1.594, 4.602, 0.32], [3.188, 1.841, 0.32], [-1.594, 4.602, 0.32], [0.0, 1.841, 0.32], [1.594, 4.602, 2.277], [3.188, 1.841, 2.277], [-1.594, 4.602, 2.277], [0.0, 1.841, 2.277], [0.0, 0.0, 2.917], [4.783, 2.761, 2.917], [0.0, 5.522, 2.917], [1.594, 2.761, 2.917], [0.002, 0.001, 4.874], [4.778, 2.763, 4.874], [-0.002, 5.518, 4.874], [1.593, 2.76, 4.872], [1.598, 4.602, 5.501], [3.186, 1.836, 5.501], [-1.595, 4.602, 5.517], [-0.004, 1.844, 5.502], [-0.012, 1.852, 7.457], [3.179, 1.826, 7.456], [1.606, 4.602, 7.457], [-1.597, 4.601, 7.491], [1.591, 2.761, 8.083], [-0.009, 0.023, 8.095], [4.761, 2.744, 8.093], [0.021, 5.515, 8.094], [1.589, 2.76, 10.013], [0.003, 0.054, 10.073], [4.724, 2.736, 10.071], [0.042, 5.488, 10.072], [-1.596, 4.6, 10.538], [1.643, 4.56, 10.756], [0.003, 1.905, 10.754], [3.122, 1.814, 10.756], [2.343, 4.207, 13.162], [-0.04, 2.699, 13.152], [2.462, 1.381, 13.163], [-1.604, 4.602, 13.131], [4.781, 0.924, 13.312], [1.587, 2.759, 15.203], [4.085, 3.013, 15.143], [0.11, 4.794, 15.137], [0.549, 0.468, 15.138], [-0.13, 2.712, 17.164], [2.48, 1.296, 17.17], [-1.607, 4.598, 17.268], [2.396, 4.26, 17.186], [4.772, 0.91, 16.466], [0.481, 5.018, 19.114], [4.075, 2.568, 19.103], [0.119, 0.7, 19.099], [1.572, 2.741, 19.17], [-0.125, 2.913, 21.139], [2.29, 1.236, 21.192], [-1.642, 4.617, 20.442], [2.505, 4.132, 21.143], [4.743, 0.924, 21.006]]}, "structure_relaxed_in_r2scan": {"lattice_angstrom": [[6.377, 0.0, 0.0], [-3.188, 5.523, 0.0], [2.859, -1.19, 40.106]], "species": ["Pt", "Pt", "Pt", "Ge", "Ge", "Ge", "Pt", "Pt", "Pt", "Pt", "Ga", "Ga", "Ga", "N", "N", "N", "N", "Ga", "Ga", "Ga", "Ga", "N", "N", "N", "N", "Ga", "Ga", "Ga", "Ga", "N", "N", "N", "N", "Ga", "Ga", "Ga", "Ga", "N", "N", "N", "N", "Ga", "Ga", "Ga", "Ga", "N", "N", "N", "N", "Ga", "Ga", "Ga", "Ga", "N", "N", "N", "N", "Ga", "Ga", "Ga", "Ga", "N", "N", "N", "N", "Ga", "Ga", "Ga", "Ga", "N", "N", "N", "N", "Ga", "Ga", "Ga", "Ga", "N", "N", "N", "N", "Ga", "Ga", "Ga", "Ga", "Pt", "Pt", "Pt", "Ge", "Ge", "Ge", "Pt", "Pt", "Pt", "Pt", "Pt", "Ge", "Pt", "Ge", "Pt", "Pt", "Pt", "Ge", "Pt", "Pt", "Ge", "Pt", "Ge"], "cartesian_positions_angstrom": [[3.6, 2.064, -17.043], [1.084, 3.75, -17.0], [0.897, 0.588, -16.975], [-1.293, 3.932, -16.595], [5.071, 0.361, -16.125], [1.731, 2.127, -15.27], [4.095, 1.857, -14.306], [-1.669, 4.673, -14.182], [1.399, 4.617, -14.09], [1.425, 2.235, -12.876], [6.289, 0.133, -12.635], [3.079, 0.298, -12.586], [-1.057, 2.925, -12.544], [1.581, 2.718, -10.693], [3.141, 5.525, -10.694], [-1.533, 2.819, -10.668], [3.193, 0.05, -10.683], [1.567, 4.56, -10.101], [3.209, 1.904, -10.067], [-1.605, 4.655, -10.046], [0.02, 1.837, -9.998], [1.585, 4.599, -8.125], [3.204, 1.863, -8.108], [-1.597, 4.627, -8.102], [-0.002, 1.84, -8.065], [3.196, 0.017, -7.472], [1.6, 2.768, -7.459], [3.173, 5.519, -7.454], [-1.59, 2.781, -7.454], [-0.007, 0.002, -5.506], [4.782, 2.773, -5.506], [-0.001, 5.532, -5.516], [1.594, 2.767, -5.508], [1.589, 4.606, -4.867], [3.188, 1.848, -4.868], [-1.595, 4.612, -4.868], [-0.002, 1.846, -4.87], [1.594, 4.602, -2.917], [3.188, 1.841, -2.917], [-1.594, 4.602, -2.917], [0.0, 1.841, -2.917], [0.0, 0.0, -2.277], [4.783, 2.761, -2.277], [0.0, 5.522, -2.277], [1.594, 2.761, -2.277], [0.0, 0.0, -0.32], [4.783, 2.761, -0.32], [0.0, 5.522, -0.32], [1.594, 2.761, -0.32], [1.594, 4.602, 0.32], [3.188, 1.841, 0.32], [-1.594, 4.602, 0.32], [0.0, 1.841, 0.32], [1.594, 4.602, 2.277], [3.188, 1.841, 2.277], [-1.594, 4.602, 2.277], [0.0, 1.841, 2.277], [0.0, 0.0, 2.917], [4.783, 2.761, 2.917], [0.0, 5.522, 2.917], [1.594, 2.761, 2.917], [0.008, 0.006, 4.868], [4.781, 2.767, 4.869], [0.002, 5.521, 4.869], [1.597, 2.764, 4.867], [1.604, 4.607, 5.498], [3.19, 1.839, 5.502], [-1.592, 4.605, 5.516], [-0.001, 1.848, 5.501], [0.001, 1.858, 7.45], [3.193, 1.828, 7.453], [1.626, 4.609, 7.444], [-1.584, 4.605, 7.481], [1.604, 2.77, 8.078], [0.01, 0.03, 8.101], [4.776, 2.75, 8.1], [0.037, 5.51, 8.09], [1.603, 2.78, 10.007], [0.027, 0.068, 10.065], [4.745, 2.745, 10.068], [0.066, 5.482, 10.048], [-1.574, 4.612, 10.569], [1.674, 4.58, 10.766], [0.027, 1.912, 10.782], [3.137, 1.808, 10.714], [2.262, 4.252, 13.223], [-0.137, 2.665, 13.198], [2.303, 1.415, 13.053], [-1.691, 4.597, 13.177], [4.602, 0.934, 13.293], [1.557, 2.765, 15.238], [4.036, 2.951, 15.137], [0.048, 4.732, 15.228], [0.576, 0.491, 15.187], [-0.171, 2.657, 17.228], [2.501, 1.292, 17.207], [-1.584, 4.588, 17.402], [2.444, 4.298, 17.202], [4.75, 0.881, 16.394], [0.458, 4.97, 19.115], [4.063, 2.535, 19.167], [0.21, 0.669, 19.15], [1.598, 2.753, 19.17], [-0.104, 2.831, 21.111], [2.316, 1.244, 21.256], [-1.604, 4.59, 20.553], [2.5, 4.158, 21.168], [4.739, 0.887, 21.025]]}}, {"contact_face": "(10-10)", "contact_strains_percent": [3.2, -5.0], "area_angstrom2": 70.4, "formula": "Ga78Ge24N71Pt48", "electron_barrier_eV": 0.37, "hole_barrier_eV": 2.78, "interface_energy_J_per_m2": 0.98, "rough_electron_barrier_at_the_opposite_face_eV": 1.21, "k_mesh": [4, 2, 1], "largest_force_eV_per_angstrom": 0.109, "relaxation_settled": true, "thickest_mixed_layer_angstrom": 0.0, "contact_atoms": 72, "contact_atoms_over_3.6_angstrom_from_the_semiconductors": 50, "structure_from_the_learned_potential": {"lattice_angstrom": [[6.377, 0.0, 0.0], [0.0, 11.045, 0.0], [-1.955, 0.496, 41.578]], "species": ["Ge", "Ge", "Pt", "Ge", "Pt", "Pt", "Pt", "Pt", "Pt", "Ge", "Ge", "Pt", "Pt", "Pt", "Pt", "Pt", "Ge", "Pt", "Ga", "Ga", "Pt", "Ga", "Ga", "Ga", "Ga", "N", "N", "N", "N", "N", "N", "N", "N", "Ga", "Ga", "Ga", "Ga", "Ga", "Ga", "Ga", "Ga", "N", "N", "N", "N", "N", "N", "N", "N", "Ga", "Ga", "Ga", "Ga", "Ga", "Ga", "Ga", "Ga", "N", "N", "N", "N", "N", "N", "N", "N", "Ga", "Ga", "Ga", "Ga", "Ga", "Ga", "Ga", "Ga", "N", "N", "N", "N", "N", "N", "N", "N", "Ga", "Ga", "Ga", "Ga", "Ga", "Ga", "Ga", "Ga", "N", "N", "N", "N", "N", "N", "N", "N", "Ga", "Ga", "Ga", "Ga", "Ga", "Ga", "Ga", "Ga", "N", "N", "N", "N", "N", "N", "N", "N", "Ga", "Ga", "Ga", "Ga", "Ga", "Ga", "Ga", "Ga", "N", "N", "N", "N", "N", "N", "N", "N", "Ga", "Ga", "Ga", "Ga", "Ga", "Ga", "Ga", "Ga", "N", "N", "N", "N", "N", "N", "N", "Ga", "N", "Ga", "Ga", "Ga", "Ga", "Ga", "Ga", "Ga", "N", "N", "N", "N", "N", "N", "N", "Ga", "Ga", "Ga", "Ga", "Ga", "Ga", "Ga", "Ga", "Pt", "Pt", "Pt", "Pt", "Pt", "Pt", "Pt", "Pt", "Ge", "Ge", "Ge", "Pt", "Ge", "Pt", "Ge", "Pt", "Ge", "Pt", "Pt", "Pt", "Pt", "Pt", "Pt", "Ge", "Ge", "Ge", "Pt", "Pt", "Pt", "Ge", "Ge", "Ge", "Pt", "Pt", "Pt", "Pt", "Pt", "Pt", "Ge", "Ge", "Ge", "Pt", "Pt", "Pt", "Pt", "Pt", "Pt", "Pt", "Pt", "Pt", "Ge", "Ge", "Ge"], "cartesian_positions_angstrom": [[3.547, 6.861, -16.794], [3.282, 3.193, -16.462], [5.422, 10.631, -16.744], [3.047, 10.452, -16.467], [5.655, 3.363, -16.863], [1.49, 1.353, -16.494], [1.675, 5.129, -16.592], [1.521, 8.402, -16.42], [5.762, 6.59, -15.75], [5.927, 9.061, -14.999], [0.859, 3.378, -15.019], [5.922, 1.21, -14.534], [1.749, 10.374, -14.291], [3.277, 1.835, -14.216], [4.686, 4.409, -14.242], [1.68, 6.563, -14.187], [4.11, 6.841, -13.968], [5.065, 8.728, -12.772], [3.509, 10.85, -12.672], [1.457, 8.427, -12.679], [1.232, 2.992, -12.73], [0.094, 5.336, -12.664], [5.0, 2.6, -12.575], [2.848, 4.896, -12.608], [0.034, 10.924, -12.536], [1.605, 8.305, -10.741], [3.242, -0.002, -10.714], [3.153, 5.465, -10.744], [6.35, 5.536, -10.713], [4.794, 8.318, -10.682], [4.785, 2.736, -10.663], [0.044, 0.02, -10.614], [1.564, 2.772, -10.613], [3.206, 7.346, -10.163], [6.373, 7.377, -10.088], [3.163, 1.839, -10.079], [4.764, 4.6, -10.07], [1.652, 10.129, -10.041], [4.809, 10.127, -10.0], [6.39, 1.847, -9.981], [1.558, 4.6, -9.998], [3.194, 7.354, -8.172], [0.009, 7.363, -8.128], [3.185, 1.84, -8.11], [4.777, 4.603, -8.121], [1.616, 10.122, -8.101], [4.794, 10.13, -8.067], [1.584, 4.612, -8.071], [6.372, 1.84, -8.05], [4.781, 8.273, -7.48], [1.61, 8.271, -7.481], [3.189, 5.535, -7.469], [1.599, 2.763, -7.444], [4.771, 2.765, -7.452], [6.365, 5.533, -7.456], [3.199, 0.009, -7.444], [0.016, 11.038, -7.438], [0.007, -0.004, -5.496], [3.192, 11.047, -5.5], [1.597, 2.763, -5.499], [6.372, 5.525, -5.51], [4.78, 2.764, -5.505], [3.19, 5.527, -5.518], [1.599, 8.28, -5.526], [4.782, 8.278, -5.523], [4.786, 10.119, -4.869], [1.6, 10.119, -4.866], [6.377, 1.842, -4.866], [4.78, 4.605, -4.866], [3.19, 1.843, -4.861], [1.595, 4.607, -4.87], [6.379, 7.366, -4.872], [3.191, 7.364, -4.869], [4.783, 10.125, -2.917], [1.594, 10.125, -2.917], [6.377, 1.841, -2.917], [4.783, 4.602, -2.917], [3.188, 1.841, -2.917], [1.594, 4.602, -2.917], [6.377, 7.363, -2.917], [3.188, 7.363, -2.917], [0.0, 0.0, -2.277], [3.188, 11.045, -2.277], [1.594, 2.761, -2.277], [6.377, 5.522, -2.277], [4.783, 2.761, -2.277], [3.188, 5.522, -2.277], [1.594, 8.284, -2.277], [4.783, 8.284, -2.277], [0.0, 0.0, -0.32], [3.188, 11.045, -0.32], [1.594, 2.761, -0.32], [6.377, 5.522, -0.32], [4.783, 2.761, -0.32], [3.188, 5.522, -0.32], [1.594, 8.284, -0.32], [4.783, 8.284, -0.32], [4.783, 10.125, 0.32], [1.594, 10.125, 0.32], [6.377, 1.841, 0.32], [4.783, 4.602, 0.32], [3.188, 1.841, 0.32], [1.594, 4.602, 0.32], [6.377, 7.363, 0.32], [3.188, 7.363, 0.32], [4.783, 10.125, 2.277], [1.594, 10.125, 2.277], [6.377, 1.841, 2.277], [4.783, 4.602, 2.277], [3.188, 1.841, 2.277], [1.594, 4.602, 2.277], [6.377, 7.363, 2.277], [3.188, 7.363, 2.277], [0.0, 0.0, 2.917], [3.188, 11.045, 2.917], [1.594, 2.761, 2.917], [6.377, 5.522, 2.917], [4.783, 2.761, 2.917], [3.188, 5.522, 2.917], [1.594, 8.284, 2.917], [4.783, 8.284, 2.917], [0.001, -0.006, 4.915], [3.185, 11.04, 4.877], [1.604, 2.767, 4.871], [6.38, 5.528, 4.881], [4.779, 2.768, 4.875], [3.186, 5.529, 4.878], [1.591, 8.273, 4.884], [4.773, 8.269, 4.886], [4.759, 10.098, 5.474], [1.617, 10.095, 5.486], [6.382, 1.875, 5.457], [4.781, 4.62, 5.504], [3.19, 1.839, 5.499], [1.599, 4.611, 5.508], [6.372, 7.363, 5.533], [3.178, 7.355, 5.541], [4.783, 4.62, 7.453], [3.197, 1.82, 7.447], [1.602, 4.595, 7.461], [6.361, 7.378, 7.498], [0.013, 1.855, 7.451], [4.769, 10.11, 7.478], [3.16, 7.377, 7.512], [-0.002, 11.046, 7.718], [1.606, 10.103, 7.505], [6.388, 5.522, 8.1], [4.773, 2.783, 8.056], [1.629, 2.764, 8.094], [3.186, 5.52, 8.131], [3.196, 0.008, 8.131], [4.761, 8.269, 8.166], [1.564, 8.259, 8.207], [4.787, 2.774, 9.965], [0.044, 5.516, 10.032], [1.664, 2.72, 10.029], [3.187, 11.03, 10.063], [3.188, 5.495, 10.087], [4.719, 8.292, 10.108], [1.52, 8.275, 10.197], [1.606, 4.548, 10.751], [3.269, 1.831, 10.734], [6.26, 7.306, 10.824], [4.823, 4.591, 10.754], [6.384, 2.056, 10.783], [3.164, 7.301, 10.853], [1.673, 10.092, 10.879], [4.607, 10.042, 10.994], [-0.014, 0.165, 12.275], [6.32, 3.574, 12.797], [4.98, 6.095, 12.841], [4.132, 1.918, 13.145], [2.74, 10.59, 13.228], [2.65, 7.398, 13.342], [4.988, 8.944, 13.31], [2.771, 4.349, 13.257], [0.862, 5.79, 13.631], [1.627, 1.935, 13.595], [0.958, 9.102, 13.73], [0.653, 11.237, 15.167], [4.525, 11.015, 14.922], [0.685, 3.805, 15.444], [4.382, 7.41, 15.224], [0.51, 7.412, 15.51], [4.517, 3.874, 14.998], [3.056, 3.712, 17.068], [2.935, 7.51, 17.164], [3.028, 11.153, 16.956], [5.125, 5.581, 16.779], [5.166, 9.354, 16.753], [5.144, 1.907, 16.399], [1.351, 5.577, 17.079], [1.285, 9.396, 17.023], [1.306, 1.899, 16.996], [0.237, 3.696, 18.468], [0.201, 7.453, 18.478], [0.159, 11.238, 18.493], [4.279, 3.766, 19.16], [4.267, 7.505, 19.203], [4.201, 11.061, 19.137], [2.37, 5.598, 19.396], [2.257, 9.337, 19.407], [2.401, 1.887, 19.35], [5.486, 5.583, 20.587], [5.539, 9.33, 20.636], [5.442, 1.906, 20.594], [1.034, 3.715, 20.792], [1.068, 7.409, 20.768], [1.012, 11.2, 20.83], [3.352, 3.721, 21.48], [3.368, 7.479, 21.511], [3.336, 11.098, 21.515], [6.082, 3.715, 22.805], [6.133, 7.44, 22.777], [6.102, 11.088, 22.9], [1.943, 5.547, 23.143], [1.929, 9.263, 23.25], [1.885, 1.944, 23.336], [4.408, 5.624, 22.957], [4.399, 9.27, 23.053], [4.346, 1.886, 23.01]]}, "structure_relaxed_in_r2scan": {"lattice_angstrom": [[6.377, 0.0, 0.0], [0.0, 11.045, 0.0], [-1.962, 0.564, 41.494]], "species": ["Ge", "Ge", "Pt", "Ge", "Pt", "Pt", "Pt", "Pt", "Pt", "Ge", "Ge", "Pt", "Pt", "Pt", "Pt", "Pt", "Ge", "Pt", "Ga", "Ga", "Pt", "Ga", "Ga", "Ga", "Ga", "N", "N", "N", "N", "N", "N", "N", "N", "Ga", "Ga", "Ga", "Ga", "Ga", "Ga", "Ga", "Ga", "N", "N", "N", "N", "N", "N", "N", "N", "Ga", "Ga", "Ga", "Ga", "Ga", "Ga", "Ga", "Ga", "N", "N", "N", "N", "N", "N", "N", "N", "Ga", "Ga", "Ga", "Ga", "Ga", "Ga", "Ga", "Ga", "N", "N", "N", "N", "N", "N", "N", "N", "Ga", "Ga", "Ga", "Ga", "Ga", "Ga", "Ga", "Ga", "N", "N", "N", "N", "N", "N", "N", "N", "Ga", "Ga", "Ga", "Ga", "Ga", "Ga", "Ga", "Ga", "N", "N", "N", "N", "N", "N", "N", "N", "Ga", "Ga", "Ga", "Ga", "Ga", "Ga", "Ga", "Ga", "N", "N", "N", "N", "N", "N", "N", "N", "Ga", "Ga", "Ga", "Ga", "Ga", "Ga", "Ga", "Ga", "N", "N", "N", "N", "N", "N", "N", "Ga", "N", "Ga", "Ga", "Ga", "Ga", "Ga", "Ga", "Ga", "N", "N", "N", "N", "N", "N", "N", "Ga", "Ga", "Ga", "Ga", "Ga", "Ga", "Ga", "Ga", "Pt", "Pt", "Pt", "Pt", "Pt", "Pt", "Pt", "Pt", "Ge", "Ge", "Ge", "Pt", "Ge", "Pt", "Ge", "Pt", "Ge", "Pt", "Pt", "Pt", "Pt", "Pt", "Pt", "Ge", "Ge", "Ge", "Pt", "Pt", "Pt", "Ge", "Ge", "Ge", "Pt", "Pt", "Pt", "Pt", "Pt", "Pt", "Ge", "Ge", "Ge", "Pt", "Pt", "Pt", "Pt", "Pt", "Pt", "Pt", "Pt", "Pt", "Ge", "Ge", "Ge"], "cartesian_positions_angstrom": [[3.383, 6.86, -16.673], [3.257, 3.243, -16.467], [5.493, 10.606, -16.715], [3.124, 10.45, -16.43], [5.64, 3.278, -16.841], [1.534, 1.324, -16.416], [1.579, 5.112, -16.557], [1.483, 8.513, -16.414], [5.688, 6.607, -15.87], [5.877, 8.982, -14.992], [0.849, 3.388, -14.978], [5.931, 1.208, -14.512], [1.754, 10.387, -14.24], [3.329, 1.778, -14.181], [4.705, 4.405, -14.248], [1.627, 6.608, -14.228], [4.124, 6.816, -13.966], [5.022, 8.732, -12.764], [3.512, 10.85, -12.634], [1.447, 8.428, -12.676], [1.267, 3.007, -12.707], [0.106, 5.342, -12.677], [5.02, 2.627, -12.571], [2.842, 4.956, -12.642], [-0.002, 10.884, -12.531], [1.6, 8.307, -10.74], [3.245, -0.001, -10.694], [3.148, 5.477, -10.754], [6.351, 5.532, -10.725], [4.787, 8.319, -10.653], [4.794, 2.742, -10.668], [0.042, 0.018, -10.609], [1.574, 2.759, -10.596], [3.2, 7.348, -10.159], [6.366, 7.376, -10.097], [3.173, 1.84, -10.074], [4.76, 4.608, -10.082], [1.648, 10.132, -10.039], [4.813, 10.122, -9.991], [6.395, 1.844, -9.982], [1.56, 4.596, -10.015], [3.189, 7.356, -8.16], [0.007, 7.364, -8.126], [3.188, 1.84, -8.1], [4.775, 4.604, -8.121], [1.614, 10.124, -8.091], [4.794, 10.131, -8.053], [1.583, 4.612, -8.075], [6.371, 1.84, -8.044], [4.78, 8.271, -7.484], [1.606, 8.272, -7.483], [3.186, 5.534, -7.475], [1.599, 2.764, -7.452], [4.772, 2.767, -7.454], [6.364, 5.532, -7.465], [3.199, 0.009, -7.443], [0.016, 11.04, -7.437], [0.007, -0.001, -5.49], [3.191, 11.049, -5.494], [1.597, 2.766, -5.499], [6.372, 5.527, -5.51], [4.78, 2.768, -5.501], [3.188, 5.528, -5.516], [1.598, 8.282, -5.52], [4.782, 8.28, -5.52], [4.786, 10.12, -4.874], [1.6, 10.12, -4.869], [6.377, 1.845, -4.872], [4.779, 4.608, -4.871], [3.189, 1.845, -4.866], [1.593, 4.608, -4.875], [6.377, 7.367, -4.876], [3.19, 7.365, -4.874], [4.783, 10.125, -2.917], [1.594, 10.125, -2.917], [6.377, 1.841, -2.917], [4.783, 4.602, -2.917], [3.188, 1.841, -2.917], [1.594, 4.602, -2.917], [6.377, 7.363, -2.917], [3.188, 7.363, -2.917], [0.0, 0.0, -2.277], [3.188, 11.045, -2.277], [1.594, 2.761, -2.277], [6.377, 5.522, -2.277], [4.783, 2.761, -2.277], [3.188, 5.522, -2.277], [1.594, 8.284, -2.277], [4.783, 8.284, -2.277], [0.0, 0.0, -0.32], [3.188, 11.045, -0.32], [1.594, 2.761, -0.32], [6.377, 5.522, -0.32], [4.783, 2.761, -0.32], [3.188, 5.522, -0.32], [1.594, 8.284, -0.32], [4.783, 8.284, -0.32], [4.783, 10.125, 0.32], [1.594, 10.125, 0.32], [6.377, 1.841, 0.32], [4.783, 4.602, 0.32], [3.188, 1.841, 0.32], [1.594, 4.602, 0.32], [6.377, 7.363, 0.32], [3.188, 7.363, 0.32], [4.783, 10.125, 2.277], [1.594, 10.125, 2.277], [6.377, 1.841, 2.277], [4.783, 4.602, 2.277], [3.188, 1.841, 2.277], [1.594, 4.602, 2.277], [6.377, 7.363, 2.277], [3.188, 7.363, 2.277], [0.0, 0.0, 2.917], [3.188, 11.045, 2.917], [1.594, 2.761, 2.917], [6.377, 5.522, 2.917], [4.783, 2.761, 2.917], [3.188, 5.522, 2.917], [1.594, 8.284, 2.917], [4.783, 8.284, 2.917], [0.002, -0.011, 4.903], [3.187, 11.032, 4.877], [1.604, 2.758, 4.866], [6.383, 5.526, 4.875], [4.782, 2.761, 4.871], [3.19, 5.528, 4.872], [1.59, 8.271, 4.882], [4.774, 8.268, 4.884], [4.765, 10.094, 5.488], [1.613, 10.092, 5.499], [6.384, 1.862, 5.47], [4.783, 4.615, 5.504], [3.191, 1.832, 5.503], [1.603, 4.604, 5.506], [6.372, 7.359, 5.541], [3.177, 7.353, 5.546], [4.788, 4.61, 7.443], [3.201, 1.805, 7.441], [1.614, 4.579, 7.445], [6.358, 7.364, 7.498], [0.017, 1.843, 7.453], [4.775, 10.095, 7.48], [3.159, 7.362, 7.508], [0.001, 11.035, 7.779], [1.607, 10.088, 7.504], [6.401, 5.5, 8.104], [4.775, 2.774, 8.06], [1.635, 2.753, 8.106], [3.191, 5.505, 8.139], [3.2, -0.01, 8.143], [4.756, 8.253, 8.185], [1.563, 8.242, 8.223], [4.784, 2.766, 9.962], [0.07, 5.478, 10.015], [1.669, 2.702, 10.028], [3.189, 11.003, 10.064], [3.194, 5.476, 10.078], [4.703, 8.27, 10.124], [1.511, 8.256, 10.203], [1.628, 4.522, 10.802], [3.268, 1.804, 10.718], [6.25, 7.261, 10.814], [4.836, 4.589, 10.764], [6.379, 2.074, 10.815], [3.148, 7.27, 10.877], [1.676, 10.076, 10.919], [4.595, 10.009, 11.055], [-0.024, 0.169, 12.279], [6.269, 3.588, 12.808], [4.94, 6.139, 12.789], [4.124, 1.917, 13.104], [2.725, 10.604, 13.237], [2.613, 7.396, 13.377], [4.952, 9.006, 13.452], [2.702, 4.332, 13.272], [0.81, 5.809, 13.595], [1.598, 1.956, 13.57], [0.942, 9.138, 13.771], [0.631, 11.282, 15.172], [4.483, 11.084, 14.952], [0.615, 3.831, 15.476], [4.352, 7.394, 15.236], [0.499, 7.408, 15.502], [4.454, 3.867, 14.996], [3.03, 3.757, 17.068], [2.922, 7.516, 17.147], [3.016, 11.159, 16.983], [5.105, 5.597, 16.792], [5.169, 9.374, 16.772], [5.117, 1.928, 16.503], [1.324, 5.594, 17.077], [1.276, 9.405, 16.994], [1.326, 1.927, 16.956], [0.219, 3.709, 18.487], [0.207, 7.477, 18.496], [0.17, 11.246, 18.496], [4.271, 3.789, 19.148], [4.271, 7.478, 19.151], [4.22, 11.104, 19.122], [2.35, 5.616, 19.384], [2.297, 9.352, 19.342], [2.362, 1.914, 19.329], [5.545, 5.606, 20.573], [5.538, 9.346, 20.58], [5.448, 1.922, 20.596], [1.072, 3.707, 20.784], [1.106, 7.468, 20.767], [1.043, 11.183, 20.808], [3.383, 3.762, 21.46], [3.411, 7.502, 21.452], [3.356, 11.133, 21.463], [6.136, 3.748, 22.777], [6.157, 7.486, 22.747], [6.129, 11.118, 22.853], [1.984, 5.627, 23.151], [1.97, 9.298, 23.228], [1.894, 1.954, 23.295], [4.424, 5.652, 22.909], [4.406, 9.295, 22.981], [4.372, 1.916, 23.002]]}}], "notes_on_the_results": {"known_limit": "This design's search didn't favour stoichiometric faces.", "notes": ["the chemical potentials given are in the middle of the range that the two crystals allow; the search could add or remove atoms at those, as if from a reservoir, and the interface energy includes what that gained; had the two crystals been their only source, with pure elements left over, the same cells would give about 1.3 J/m², or less if those elements reacted in turn"]}, "run_times": ["structure search with the learned potential PET-MAD, 2 runs (108 to 221 atoms): 656 to 1,065 s each on 16 vCPUs (AMD EPYC).", "r²SCAN relaxation in our DFT code, 2 runs (108 to 221 atoms): 94 to 459 s each on 16 vCPUs (AMD EPYC).", "r²SCAN single point in our DFT code (108 atoms): 614 s on 16 vCPUs (AMD EPYC).", "r²SCAN single point in our DFT code (221 atoms): 259 s on 16 vCPUs (AMD EPYC)."]}